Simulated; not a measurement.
{"material": "amorphous Zn₂₈Ga₂₇In₂₃Sn₂₂ oxide", "nominal_atomic_percent": {"Ga": 10.93, "In": 9.31, "O": 59.51, "Sn": 8.91, "Zn": 11.34}, "how_its_cells_were_made": "The learned potential PET-MAD-S 1.6 cooled 6 melts of about 99 atoms (starting temperature 3400 to 3800 K) at 76 to 240 K/ps, with its pressure corrected to DFT's, to 45% of their starting temperature, and then to 300 K in a few ps. VASP, in r²SCAN+rVV10 without spin, then relaxed each glass's atoms and volume at 0 K. Springs kept the hot anions from pairing. So fast a quench leaves more disorder than a real glass has, and the composition may really crystallise or unmix.", "cell": "Number 5 of 6. One cell's values scatter about the glass's.", "atoms_in_the_cell": {"Ga": 11, "In": 9, "O": 57, "Sn": 8, "Zn": 11}, "structure": {"method": "A learned potential's quench, last relaxed in r²SCAN+rVV10 by our DFT code.", "cubic_cell_side_angstrom": 10.653, "positions_angstrom": {"Ga": [[1.06, 1.47, 3.83], [10.19, 8.12, 7.46], [0.09, 9.15, 4.56], [0.61, 8.3, 10.42], [7.56, 1.09, 0.49], [10.31, 0.33, 1.74], [7.84, 10.03, 8.4], [3.1, 10.37, 4.62], [0.31, 3.68, 9.03], [5.58, 3.54, 8.24], [8.35, 2.62, 9.1]], "In": [[4.79, 7.77, 3.01], [5.53, 9.34, 0.06], [3.21, 9.31, 8.13], [2.13, 7.18, 5.23], [5.56, 4.29, 1.2], [7.56, 8.32, 5.49], [8.8, 1.14, 4.99], [2.15, 3.69, 0.75], [2.67, 5.52, 7.99]], "O": [[6.71, 5.11, 5.41], [1.58, 7.35, 1.15], [7.87, 5.63, 9.24], [4.81, 1.99, 7.59], [1.78, 0.31, 8.25], [9.97, 4.62, 7.78], [6.64, 6.91, 7.22], [6.83, 10.0, 6.82], [3.85, 3.39, 2.02], [2.9, 5.25, 10.04], [0.36, 7.24, 4.06], [1.52, 5.47, 6.21], [9.55, 4.89, 2.45], [3.69, 10.44, 6.41], [9.17, 4.53, 5.33], [6.92, 1.81, 5.27], [0.66, 10.04, 0.31], [4.92, 7.56, 9.67], [3.78, 8.8, 1.3], [9.65, 7.39, 1.04], [10.12, 2.03, 6.31], [5.62, 7.86, 4.89], [4.49, 10.45, 9.34], [4.25, 2.97, 4.94], [3.49, 7.31, 6.95], [2.25, 8.03, 9.42], [1.14, 0.12, 5.15], [8.98, 9.73, 4.84], [7.39, 3.49, 7.77], [1.76, 4.95, 2.48], [6.79, 4.12, 2.87], [0.31, 9.6, 2.79], [8.14, 2.85, 0.35], [7.38, 8.87, 9.73], [1.44, 3.15, 4.55], [5.01, 0.02, 4.33], [6.34, 8.96, 2.05], [0.16, 4.56, 10.63], [9.55, 9.85, 7.77], [2.68, 2.2, 10.05], [4.61, 4.88, 7.45], [8.05, 7.26, 3.58], [0.87, 8.56, 6.29], [10.11, 2.08, 9.14], [5.8, 0.87, 0.97], [7.48, 0.98, 9.25], [2.97, 8.63, 3.93], [0.55, 1.98, 1.18], [2.57, 0.7, 3.06], [3.81, 5.88, 4.45], [8.56, 10.54, 1.41], [10.39, 7.38, 9.1], [9.04, 7.1, 6.47], [4.72, 6.2, 1.56], [9.92, 1.57, 3.3], [1.69, 3.47, 7.79], [5.43, 3.32, 10.05]], "Sn": [[3.11, 4.07, 3.79], [0.3, 3.87, 6.1], [8.16, 5.37, 7.15], [5.1, 6.31, 6.08], [3.4, 7.04, 0.2], [5.48, 0.7, 6.18], [8.12, 5.32, 3.8], [0.28, 6.36, 2.3]], "Zn": [[6.68, 7.11, 9.17], [1.08, 0.99, 9.99], [9.42, 6.08, 10.2], [0.34, 0.41, 7.03], [2.15, 9.53, 2.08], [6.03, 3.39, 4.57], [8.25, 8.5, 1.92], [5.69, 0.13, 2.67], [4.49, 1.53, 10.23], [2.89, 1.88, 7.99], [9.77, 3.29, 1.36]]}}, "density": {"method": "The volume that VASP's r²SCAN+rVV10 gave after the learned potential's quench.", "known_error": "It was 4% from the measured density (root mean square) in 45 oxide glasses and dense films.", "g_per_cm3": 6.02}, "thermal_conductivity": {"method": "Calculated by the harmonic theory of Allen and Feldman, in r²SCAN+rVV10 without spin, by our plane-wave PAW DFT code. That relaxed the cell's atoms again at its volume, to 0.003 eV/Å, and found its force constants by perturbation theory, at 500 eV and Γ. They were interpolated to 4×4×4 wavevectors, with the long-ranged forces of the Born charges. A mode's diffusivity sums its couplings to the others by the heat flux, and we gave that sum's delta function a Gaussian's standard deviation of 1 meV, which is four spacings of the lower half of the modes. The modes have Bose–Einstein statistics, and the structure is frozen at every temperature. Anharmonicity, the long free paths of sound waves, any electrons' heat and a film's interfaces are left out.", "known_error": "It usually reads low, and it failed its check on films. For about 55 bulk oxide glasses at room temperature, it gave a median 0.8 of the measured value, and 0.65 to 1.1 for eight in ten. About a quarter of those were measured as diffusivities, which we multiplied by our own heat capacities. For 19 oxide and nitride films the median was 0.8 too, but that range was 0.5 to 1.6, and it predicted the changes between one laboratory's films no better than assuming none. In–Zn and In–Ga–Zn oxides read 0.45 to 0.75, and no oxide of Hf or Zr could be checked. Other temperatures are nearly unchecked, and the cold values can be much lower still, as Si₃N₄'s was at 100 K.", "at_300_k_w_per_m_k": 0.784, "along_x_y_and_z_at_300_k_w_per_m_k": [0.814, 0.727, 0.81], "by_temperature_w_per_m_k": {"100 K": 0.455, "150 K": 0.591, "200 K": 0.68, "250 K": 0.741, "300 K": 0.784, "400 K": 0.835, "500 K": 0.863, "600 K": 0.88}}, "dielectric_response": {"method": "Perturbation theory in r²SCAN+rVV10 by our DFT code, on a shifted 2×2×2 mesh, with the ions' part from the harmonic modes at Γ. One soft mode can dominate that part in a cell.", "known_error": "These weren't themselves checked against measurements. In 356 oxide cells both constants were a median 2% above those of a method in VASP, whose static constant erred by about 25% against measured oxides. That one was 1.6 to 1.8 times too high for five of nine films with much La or Zr, and only 0.4 to 0.6 of the four highest measured constants, those of Nb₂O₅, SrTa₂O₆, LaLuO₃ and a bismuth borate.", "electronic_dielectric_constant": 4.12, "static_dielectric_constant": 14.3, "mean_born_charges_e": {"Ga": 2.89, "In": 3.25, "O": -2.05, "Sn": 3.98, "Zn": 2.15}}, "notes_on_the_results": {"remarks": ["1 of the 6 melts showed Bragg peaks at first, and ended amorphous only when cooled again, faster."]}, "run_times": ["r²SCAN+rVV10 relaxation, perturbation theory with a field and Allen–Feldman sums in our DFT code (96 atoms): 745 s on 16 vCPUs (AMD EPYC)."]}